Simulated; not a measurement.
{"formula": "K2PtI2Br4", "space_group": "I4/mmm", "property": "relaxed structure and formation energy", "method": {"name": "r²SCAN+rVV10", "program": "dft"}, "notes": ["A learned potential took the relaxation's first steps, and DFT finished it. No distortion of lower symmetry was looked for, except any that an order of spins or orbitals brings, so the crystal may be unstable against one.", "The values with spin–orbit coupling rest on a further run, with no atom moved. All the others leave it out.", "The hull is built from a list of measured and predicted phases of these elements, in the same method. Most of those were relaxed by a learned potential and then loosely by DFT, which in a few left the potential's cell as it was.", "In our tests the cohesive energies of 22 transition metals missed by 0.4 eV per atom on average, and a compound carries its elements' errors in proportion.", "The formation energy is relative to bcc K, fcc Pt, solid I₂ and solid Br₂.", "Our list of phases has no other structure of this formula, so none was compared.", "With spin–orbit coupling a gap in r²SCAN+rVV10 is usually too narrow, so it needn't be nearer the real one than the gap without."], "caution": "Some of these results are doubtful; see the notes after them.", "structure": {"cell": {"a": 7.4, "c": 10.718}, "sites": [["K", "4d", 0, 0.5, 0.25], ["Pt", "2a", 0, 0, 0], ["I", "4e", 0, 0, 0.249], ["Br", "8h", 0.2373, 0.2373, 0]], "relaxed_in": "r²SCAN+rVV10", "before_relaxation": {"source": "a calculated one from the Alexandria database", "space_group": "I4/mmm", "cell": {"a": 7.664, "c": 10.878}, "sites": [["K", "4d", 0, 0.5, 0.25], ["Pt", "2a", 0, 0, 0], ["I", "4e", 0, 0, 0.2477], ["Br", "8h", 0.2316, 0.2316, 0]]}}, "values": {"formation_energy_eV_per_atom": -1.04, "energy_above_hull_meV_per_atom": 21, "cohesive_energy_eV_per_atom": 2.91, "band_gap_eV": 0.77, "gap_is_direct": false, "least_direct_gap_eV": 0.86, "density_g_per_cm3": 4.79, "volume_Å3_per_atom": 32.61, "magnetic_order": "none", "formation_energy_with_spin_orbit_eV_per_atom": -1.033, "band_gap_with_spin_orbit_eV": 0.62, "least_direct_gap_with_spin_orbit_eV": 0.88, "dimensions_of_bonding": 3, "is_polar": false, "nearest_neighbours_Å": {"Pt–Br": 2.48, "Pt–I": 2.67, "K–I": 3.7}, "neighbours": {"K": "4 I at 3.70 Å and 8 Br at 3.75 Å [KI₄Br₈ cuboctahedron]", "Pt": "4 Br at 2.48 Å and 2 I at 2.67 Å [PtBr₄I₂ octahedron]", "I": "1 Pt at 2.67 Å and 4 K at 3.70 Å", "Br": "1 Pt at 2.48 Å and 4 K at 3.75 Å"}, "lowest_mixture_of_other_formulas": [{"formula": "K2PtBr6", "space_group": "P4/mnc", "share_of_atoms": 0.5, "formation_energy_eV_per_atom": -1.149, "structure_is_by_analogy": true}, {"formula": "PtI4", "space_group": "Pbca", "share_of_atoms": 0.278, "formation_energy_eV_per_atom": -0.167, "structure_is_from": "the Materials Project"}, {"formula": "KBr", "space_group": "Fm-3m", "share_of_atoms": 0.222, "formation_energy_eV_per_atom": -1.979, "structure_is_from": "the Materials Project"}], "energy_above_that_mixture_meV_per_atom": 21}, "notes_on_the_results": {"notes": ["No moments survive from a start with parallel spins.", "The band gap is indirect, from Γ to the zone-boundary point k = (0, 0, 1). The least direct gap lies at the zone-boundary point k = (0.5, 0.5, 0). Here k is in the reciprocal axes of the conventional cell.", "In our tests on compounds of Rh, Ir, Pd, Pt or Au with oxygen or a halogen, so narrow a gap in r²SCAN+rVV10 was typically 45 to 65% narrower than HSE06's, which may itself be too wide."], "on_the_method": {"known_error": "On compounds with a large volume per atom in our tests, it missed measured formation enthalpies by 0.06 eV per atom and volumes by 1.7% on average. Its competing phases and elements may have used any of our builds. Put on one zero, their energies agreed within 0.13 meV per atom in nine of ten, but about one magnetic run in fifty ended in another state."}}, "run_times": {"relaxation_and_ground_state": ["The learned potential PET-MAD, first guess at the structure, which DFT may not use (9 atoms): 12 s on 4 vCPUs (AMD EPYC).", "r²SCAN+rVV10 single point, 3 runs (9 atoms): from 11 s (3×3×3 k-mesh, spin-polarised) to 20 s (5×5×5 k-mesh) on 4 vCPUs (Intel Xeon), summing to 50 s.", "r²SCAN+rVV10 relaxation (9 atoms, 3×3×3 k-mesh, 6 steps): 24 s on 4 vCPUs (Intel Xeon).", "r²SCAN+rVV10 single point with band energies (9 atoms, 75 k-points, bands at 64 k-points): 6 s on 16 vCPUs (AMD EPYC).", "r²SCAN+rVV10 single point with band energies, 2 runs (9 atoms, 75 k-points): 11 s (bands at 8 k-points) and 20 s (bands at 32 k-points) on 4 vCPUs (Intel Xeon).", "r²SCAN+rVV10+SOC single point with band energies, 2 runs (9 atoms, 75 k-points): 9 s (with a search for the band edges over many further k-points) and 10 s (bands at 9 k-points) on 16 vCPUs.", "Together these used 14 vCPU-minutes."]}}